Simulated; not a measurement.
{"formula": "ZnSn(BO3)2", "space_group": "R-3", "property": "refractive index and optical absorption", "method": {"name": "r²SCAN by independent particles, moved to HSE06's gap, without excitons, local fields, phonons or spin–orbit coupling", "program": "dft", "known_error": "In our tests on 54 crystals with direct gaps over 1.2 eV, it missed the refractive index measured below the gap by 3% on average, while Abbe numbers were about a quarter too high, and absorption near the edge was often only half the measured."}, "notes": ["The remaining notes are on the crystal's structure and ground state.", "The gap in r²SCAN is typically 20 to 30% too narrow, by our tests."], "values": {"refractive_index_at_long_wavelengths": 1.8, "electronic_permittivity": 3.25, "refractive_index_at_589_nm": 1.82, "refractive_index_at_589_nm_by_polarisation": {"across c": 1.85, "along c": 1.77}, "birefringence_at_long_wavelengths": 0.081, "birefringence_at_589_nm": 0.085, "abbe_number": 57, "onset_of_direct_absorption_at_1_per_μm_eV": 5.57, "onset_above_band_gap_eV": 0.43, "onset_of_direct_absorption_at_10_per_μm_eV": 6.77, "direct_absorption_at_589_nm_per_μm": 0, "efficiency_of_an_ideal_solar_cell_0.5_μm_thick_by_direct_absorption_percent": 0.0}, "structure": {"cell": {"a": 4.727, "c": 14.937}, "sites": [["Zn", "3a", 0, 0, 0], ["Sn", "3b", 0, 0, 0.5], ["B", "6c", 0, 0, 0.2484], ["O", "18f", 0.0047, 0.2935, 0.2483]], "relaxed_in": "r²SCAN", "starting_structure": "a calculated one, made by putting other elements into a structure from the Materials Project or the Crystallography Open Database and relaxing it with the learned potential PET-OMat"}, "ground_state": {"method": "r²SCAN", "program": "dft", "energy_above_hull_meV_per_atom": 12, "magnetic_order": "none"}, "notes_on_the_results": {"notes": ["Every transition is moved up by 1.20 eV, which makes the least direct gap 5.54 eV, as in HSE06. The band gap in HSE06 is 5.14 eV, and without phonons nothing is absorbed between the two.", "The transition across r²SCAN's least direct gap, at Γ, is allowed: its Kane energy 2|p|²/m is 2.33 eV, as a mean over polarisations (3.5 across c and 0.00 along c). That is summed over the 4 transitions within about 0.03 eV of the lowest.", "Some polarisation reaches 1 per μm at 5.56 eV, and at 6.16 eV all of them do, a spread of 0.60 eV. By axis, it is first reached at 5.56 eV across c and 6.16 eV along c.", "Up to 13 eV, the mean ε₂, smoothed, has peaks of 2.1 at 7.3 eV, 4.4 at 10.3 eV and 3.7 at 12.4 eV.", "The onsets share the error of HSE06's gap. In our tests on crystals other than halides to which it gave 4 to 6 eV, HSE06 missed 14 measured band gaps by 0.4 eV on average, nearly always too narrow, and 28 edges of absorption by as much, either way."]}, "run_times": {"this_property": ["HSE06 single point (10 atoms, 4×4×4 k-mesh): 7 s on 16 vCPUs (AMD EPYC).", "r²SCAN single point with independent-particle optics, 2 runs (10 atoms, 196 k-points): 8 s (1 k-point for the optics, 16 empty bands) and 96 s (25 empty bands) on 4 vCPUs (AMD EPYC).", "Together these used 8.8 vCPU-minutes."]}}